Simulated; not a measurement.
{"formula": "Fe3Co", "space_group": "I4/mmm", "property": "relaxed structure and formation energy", "method": {"name": "r²SCAN", "program": "dft", "known_error": "On magnetic metals in our tests, it missed measured formation enthalpies by 0.08 eV per atom and volumes by 2% on average. Its competing phases and elements may have used one too. Put on one zero, their energies agreed within 0.13 meV per atom in nine of ten, but about one magnetic run in fifty ended in another state."}, "notes": ["A learned potential took the relaxation's first steps, and DFT finished it. No distortion of lower symmetry was looked for, except any that an order of spins or orbitals brings, so the crystal may be unstable against one.", "The hull is built from a list of measured and predicted phases of these elements, in the same method. Most of those were relaxed by a learned potential and then loosely by DFT, which in a few left the potential's cell as it was.", "In our tests the cohesive energies of 22 transition metals missed by 0.4 eV per atom on average, and a compound carries its elements' errors in proportion.", "The states at the Fermi level are averaged over about 0.1 eV.", "A label such as Fe1 counts that element's sites, in the structure's order.", "The formation energy is relative to ferromagnetic bcc Fe and ferromagnetic fcc Co (lower in r²SCAN than its usual form).", "r²SCAN puts the magnetic metals Cr, Fe and Co too low in energy beside many of their compounds, so one that has been made can seem unstable, most of all where that element is among its competing phases. In our tests, the formation energies of CoSb, Co₂P, Zr₂Co, HfCo₂, FeGe, FeSi and Cr₃Si lay about 0.1 to 0.2 eV per atom above measured ones, but those of Pt's alloys with Cr or Fe (CrPt₃, FePt, FePt₃ and Fe₃Pt) lay about as far below.", "r²SCAN can give a metal moments that are too large, or that the real one lacks, and can choose the wrong order."], "structure": {"cell": {"a": 4.018, "c": 11.35}, "sites": [["Fe", "4c", 0, 0.5, 0], ["Fe", "4d", 0, 0.5, 0.25], ["Fe", "4e", 0, 0, 0.1237], ["Co", "4e", 0, 0, 0.3742]], "relaxed_in": "r²SCAN", "before_relaxation": {"source": "a calculated one from the Alexandria database", "space_group": "I4/mmm", "cell": {"a": 4.03, "c": 11.393}, "sites": [["Fe", "4c", 0, 0.5, 0], ["Fe", "4d", 0, 0.5, 0.25], ["Fe", "4e", 0, 0, 0.1245], ["Co", "4e", 0, 0, 0.3746]]}}, "values": {"formation_energy_eV_per_atom": -0.12, "energy_above_hull_meV_per_atom": 11, "cohesive_energy_eV_per_atom": 4.8, "band_gap_eV": 0.0, "states_at_fermi_level_per_eV_per_atom": 0.35, "unenhanced_sommerfeld_coefficient_mJ_per_K2_per_mol_of_atoms": 0.82, "density_g_per_cm3": 8.21, "volume_Å3_per_atom": 11.45, "magnetic_order": "ferromagnetic", "kind_of_order_is_decided_in_this_method": true, "net_moment_μB_per_formula_unit": 9.77, "dimensions_of_bonding": 3, "is_polar": false, "nearest_neighbours_Å": {"Fe–Co": 2.45, "Fe–Fe": 2.45}, "neighbours": {"Fe1": "10 Fe (4 at 2.45 and 6 at 2.84 Å) and 4 Co at 2.46 Å", "Fe2": "4 Co at 2.45 Å and 10 Fe (4 at 2.47 and 6 at 2.84 Å)", "Fe3": "9 Fe (4 at 2.45, 4 at 2.47 and 1 at 2.81 Å) and 5 Co at 2.84 Å", "Co": "13 Fe (4 at 2.45, 4 at 2.46 and 5 at 2.84 Å) and 1 Co at 2.86 Å"}, "lowest_mixture_of_other_formulas": [{"formula": "Fe5Co2", "space_group": "R-3m", "share_of_atoms": 0.583, "formation_energy_eV_per_atom": -0.146, "structure_is_from": "Alexandria"}, {"formula": "Fe4Co", "space_group": "I4/mmm", "share_of_atoms": 0.417, "formation_energy_eV_per_atom": -0.109, "structure_is_from": "Alexandria"}], "energy_above_that_mixture_meV_per_atom": 11}, "measured": ["Measured on Fe3Co (phase not stated): saturation moment per atom 2.5 μB (approximate peak value of Fe-Co alloys near this composition).", "Measured on Fe0.75Co0.25 (alloy, Im-3m): saturation moment per atom 2.45 μB (magnetization)."], "notes_on_the_results": {"notes": ["Another structure of this formula, one from the Materials Project in space group P4/mmm, lies 6 meV per atom below the crystal. That structure has a formation energy of −0.125 eV per atom and 11.5 Å³ per atom, and is listed with 4 atoms in its primitive cell. On its own mesh of k-points, that structure's gap is zero in r²SCAN."]}, "run_times": {"relaxation_and_ground_state": ["The learned potential PET-OMat, first guess at the structure, which DFT may not use (8 atoms): 8 s on 4 vCPUs (AMD EPYC).", "r²SCAN single point, 12 runs (8 atoms): from 6 s (400 k-points, light settings) to 30 s (864 k-points, spin-polarised) on 4 vCPUs (AMD EPYC), summing to 3.2 min.", "r²SCAN single point, 15 runs (spin-polarised): from 9 s (16 atoms, 200 k-points, light settings) to 56 s (32 atoms, 264 k-points) on 16 vCPUs (AMD EPYC), summing to 4.8 min.", "r²SCAN relaxation, 6 runs (spin-polarised): from 11 s (8 atoms, 400 k-points, 7 steps) to 55 s (32 atoms, 120 k-points, 7 steps) on 16 vCPUs (AMD EPYC), summing to 2.8 min.", "r²SCAN single point, 2 runs (8 atoms, 400 k-points, spin-polarised, light settings): 38 s to 3.6 min each on 4 vCPUs (AMD EPYC).", "r²SCAN single point with band energies (8 atoms, 864 k-points, bands at 187 k-points, spin-polarised): 14 s on 16 vCPUs (AMD EPYC).", "Together these used 2.6 vCPU-hours."]}}